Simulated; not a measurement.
{"material": "amorphous SiO₂/largely crystalline HfO₂ with an oxide layer of 75% Na and 25% Ti", "family": "dipole layers between amorphous silica and largely crystalline hafnia", "design": {"dopant": "Ti", "codopant": "Na", "share": 75}, "added_cations_1e14_per_cm2": {"Na": 5.44, "Ti": 1.81}, "method": "Learned potentials made this structure. NEP89 quenched the two films, and PET-MAD relaxed them, and then, with every mass set to 25 u, melted the middle of the stack at 5000 K, held it at 3200 K for 4.5 ps, cooled it to 1400 K in 9 ps and then to 100 K, and relaxed it. r²SCAN at 500 eV (PAW, Γ point, dipole correction) then relaxed it for up to 12 steps, towards 0.12 eV/Å. Atoms tagged 0 stayed where the potentials put them, and those tagged 2 moved as one body. The undoped stacks' and crystalline oxides' values were calculated beforehand in the DFT code, with the same PAW files. A threshold shift is the vacuum step of a blank, which is the same stack with a layer of HfO₂, less this stack's.", "check_against_measurements": "This method missed its check: for six elements, differences between mean shifts were 0.32 V off, where 0.25 was allowed and predicting no change gives 0.44. That supports a large change's direction, and not its size. The other quantities are unchecked. No measured shift was compared for Na. Measured with Ti alone, in other stacks: about +0.25 V for 1 nm of its oxide (Maeng et al., Applied Physics Letters 96, 082905, 2010).", "limits": "There is no silicon channel, gate metal or fixed charge, and the layer was put at the interface by hand. The potentials have no explicit long-range electrostatics. PET-MAD's energies favour large dipoles more than r²SCAN's do, so it probably exaggerates differences between layers. The slab's free faces can set its gap. The melt's height is fixed by an assumed volume for each oxide, which the added thickness mostly repeats.", "note": "This is one small glass. Its step scatters from glass to glass by 0.6 to 1.2 V, depending on the layer, so only the mean of many is a prediction. A state's shares are as the DFT code divides it among the atoms, and another division would give other shares.", "zero_of_the_shifts": "The blank only adds HfO₂ to HfO₂, which should shift nothing, yet its vacuum step lies 0.26 ± 0.05 V from that of the stack with no layer, for an unknown cause. So the zero of these shifts is unsure by about that much, and those from the blank were mostly more negative than the measured ones.", "threshold_shift_of_all_cells_V": {"mean": -1.309, "standard_error": 0.075, "cells": 128, "mean_from_the_stack_with_no_layer": -1.045}, "r2SCAN": {"vacuum_step_hafnia_less_silica_eV": -0.026, "slab_gap_eV": 2.905, "highest_filled_state_shares": {"O": 0.91, "Si": 0.0, "Hf": 0.05, "Ti": 0.0, "Na": 0.03}, "lowest_empty_state_shares": {"O": 0.22, "Si": 0.01, "Hf": 0.03, "Ti": 0.74, "Na": 0.0}, "threshold_shift_V": -1.901, "largest_force_left_eV_per_angstrom": 0.301, "dopants": {"Na": {"effective_coordination_number": 3.84, "oxygen_bond_angstrom": 2.315, "share_of_its_oxygens_on_Si": 0.67, "share_of_its_oxygens_on_Hf": 0.33}, "Ti": {"effective_coordination_number": 4.1, "oxygen_bond_angstrom": 1.848, "share_of_its_oxygens_on_Si": 0.56, "share_of_its_oxygens_on_Hf": 0.67}}, "Si_O_Si_bridges": 45, "oxygens_on_one_Si": 7, "O_O_bonds": 0}, "structure_from_the_learned_potentials": {"cell_angstrom": [10.5, 10.5, 28.0], "elements": "O O O O Si O O Si Si Si O O Si O O O O Si Si O O O O O Si Si O Si O O O O O Si Si Si O Si Si Si Si O O O O O O Si O O O O O O O O O O Si Si Si O O Si O O Si O O O Si O O O O O Hf O O Hf O O O O Hf O O O O O O O Hf O Hf O Hf O O Hf O O Hf Hf Hf Hf O Hf Hf O O Hf O O Hf O O O O O O Hf Hf O Hf O O O O O Hf Hf Hf O O Hf O Hf O O Hf O O O O Ti Na Na Na Na Na Ti O O Na O O O O", "tags": "101101000001100010010001011001010111111110001101100101011110111010010001211112222122122111112211122211121112211212122121211121121212222212211222111111111111111", "positions_angstrom": [[2.691, 6.764, 9.907], [8.428, 9.501, 7.234], [1.33, 2.684, 9.327], [2.04, 6.946, 14.08], [6.46, 1.243, 5.757], [7.291, 7.178, 11.763], [7.334, 5.438, 5.474], [0.918, 10.482, 6.272], [5.293, 10.36, 8.002], [8.407, 6.592, 5.933], [3.147, 2.494, 5.84], [10.397, 4.869, 14.745], [6.551, 8.309, 10.889], [2.041, 4.934, 5.811], [6.105, 4.55, 7.724], [6.341, 0.931, 7.35], [5.454, 0.047, 9.588], [0.314, 2.493, 8.084], [7.405, 8.448, 7.929], [1.858, 9.48, 10.105], [0.814, 1.424, 6.994], [8.409, 8.034, 5.102], [5.873, 8.886, 7.541], [4.876, 5.268, 9.928], [0.693, 5.272, 6.678], [6.3, 0.634, 10.871], [5.384, 1.721, 11.674], [3.574, 0.929, 5.886], [9.287, 2.164, 8.477], [4.719, 2.707, 9.54], [3.861, 0.274, 7.361], [3.185, 0.74, 11.128], [2.281, 0.068, 5.374], [0.597, 9.279, 9.132], [3.354, 7.49, 13.282], [9.787, 4.286, 13.311], [2.75, 3.236, 11.305], [1.192, 6.375, 9.478], [9.289, 1.35, 9.918], [7.582, 6.289, 13.124], [2.223, 10.012, 11.629], [7.872, 6.982, 7.425], [10.147, 10.115, 5.323], [5.003, 0.852, 5.088], [6.549, 9.726, 11.693], [0.169, 7.704, 9.589], [0.218, 3.897, 7.343], [3.929, 2.136, 10.889], [1.066, 10.384, 12.624], [9.927, 5.966, 5.907], [1.153, 6.205, 7.906], [5.077, 7.802, 10.473], [7.592, 0.254, 5.097], [3.148, 8.841, 12.423], [3.555, 4.084, 7.851], [7.769, 1.189, 10.47], [3.78, 6.293, 12.207], [9.021, 5.637, 12.669], [1.007, 3.404, 10.852], [6.264, 4.364, 6.092], [4.106, 6.512, 10.618], [9.954, 10.37, 9.593], [0.649, 5.037, 10.236], [4.898, 4.13, 8.765], [10.143, 2.27, 10.98], [6.743, 2.852, 5.643], [3.355, 4.049, 6.226], [0.665, 3.941, 12.457], [0.94, 9.397, 7.476], [4.732, 4.597, 5.537], [8.635, 9.6, 5.625], [7.5, 8.4, 9.551], [4.577, 9.564, 21.097], [10.078, 7.762, 15.424], [0.752, 5.97, 17.025], [5.704, 2.395, 17.118], [1.972, 6.058, 18.783], [7.346, 0.818, 22.857], [2.048, 9.562, 20.891], [0.806, 2.564, 22.479], [7.345, 7.82, 22.868], [5.896, 0.837, 19.125], [7.345, 4.313, 22.863], [4.902, 4.318, 22.905], [4.496, 0.792, 17.69], [4.902, 7.812, 22.908], [4.581, 2.566, 21.092], [3.218, 9.58, 17.278], [0.7, 0.835, 18.965], [8.444, 4.318, 19.25], [5.967, 4.44, 18.632], [3.444, 6.117, 17.358], [6.05, 2.565, 22.486], [9.824, 9.564, 21.1], [9.752, 4.289, 17.626], [8.451, 7.822, 19.246], [7.073, 2.576, 18.739], [4.904, 0.817, 22.908], [7.297, 6.073, 20.908], [6.049, 9.564, 22.489], [8.66, 6.06, 17.342], [6.012, 6.601, 16.826], [9.706, 0.854, 17.276], [0.8, 6.065, 22.482], [1.772, 2.554, 18.754], [1.777, 9.606, 18.751], [4.535, 7.513, 14.412], [3.462, 7.814, 21.377], [6.045, 6.065, 22.489], [3.204, 0.811, 19.252], [8.425, 9.46, 17.311], [8.71, 7.816, 21.39], [3.213, 4.286, 19.173], [7.295, 9.566, 20.904], [7.147, 6.143, 18.708], [4.579, 6.066, 21.089], [10.158, 4.318, 22.91], [0.455, 9.612, 17.175], [2.099, 7.818, 22.855], [5.708, 9.648, 17.2], [9.826, 6.068, 21.096], [4.413, 4.153, 17.343], [7.087, 9.607, 18.796], [8.411, 0.855, 19.115], [3.465, 4.316, 21.374], [0.72, 7.768, 18.922], [3.192, 2.484, 17.25], [2.052, 2.567, 20.891], [4.706, 4.688, 15.414], [2.099, 4.312, 22.848], [4.511, 7.92, 17.619], [3.467, 0.815, 21.374], [8.713, 4.317, 21.389], [10.159, 0.816, 22.908], [9.828, 2.568, 21.096], [0.804, 9.562, 22.481], [3.224, 7.837, 19.244], [8.716, 0.816, 21.386], [2.099, 0.812, 22.845], [0.412, 2.626, 17.188], [9.743, 7.909, 17.538], [2.049, 6.071, 20.895], [10.156, 7.813, 22.912], [7.301, 2.57, 20.902], [8.789, 3.124, 13.552], [0.68, 6.42, 15.231], [7.522, 2.474, 15.142], [2.989, 4.367, 13.339], [9.999, 1.337, 13.205], [7.912, 9.278, 15.123], [8.913, 6.305, 10.348], [5.714, 6.186, 14.989], [5.914, 7.822, 19.051], [8.406, 2.734, 17.233], [0.72, 9.752, 14.795], [0.68, 4.376, 19.034], [9.369, 0.652, 15.391], [6.392, 5.243, 13.457], [7.431, 7.188, 14.452]]}, "structure_after_r2SCAN": {"cell_angstrom": [10.5, 10.5, 28.0], "elements": "O O O O Si O O Si Si Si O O Si O O O O Si Si O O O O O Si Si O Si O O O O O Si Si Si O Si Si Si Si O O O O O O Si O O O O O O O O O O Si Si Si O O Si O O Si O O O Si O O O O O Hf O O Hf O O O O Hf O O O O O O O Hf O Hf O Hf O O Hf O O Hf Hf Hf Hf O Hf Hf O O Hf O O Hf O O O O O O Hf Hf O Hf O O O O O Hf Hf Hf O O Hf O Hf O O Hf O O O O Ti Na Na Na Na Na Ti O O Na O O O O", "tags": "101101000001100010010001011001010111111110001101100101011110111010010001211112222122122111112211122211121112211212122121211121121212222212211222111111111111111", "positions_angstrom": [[2.723, 6.73, 9.95], [8.428, 9.501, 7.234], [1.368, 2.692, 9.29], [1.79, 6.966, 13.608], [6.46, 1.243, 5.757], [7.356, 7.014, 11.52], [7.334, 5.438, 5.474], [0.918, 10.482, 6.272], [5.293, 10.36, 8.002], [8.407, 6.592, 5.933], [3.147, 2.494, 5.84], [10.18, 4.652, 14.738], [6.604, 8.272, 10.835], [2.041, 4.934, 5.811], [6.105, 4.55, 7.724], [6.341, 0.931, 7.35], [5.485, 0.041, 9.583], [0.314, 2.493, 8.084], [7.405, 8.448, 7.929], [1.956, 9.48, 9.962], [0.814, 1.424, 6.994], [8.409, 8.034, 5.102], [5.873, 8.886, 7.541], [4.894, 5.254, 9.934], [0.693, 5.272, 6.678], [6.331, 0.586, 10.875], [5.426, 1.7, 11.666], [3.574, 0.929, 5.886], [9.287, 2.164, 8.477], [4.758, 2.709, 9.535], [3.861, 0.274, 7.361], [3.246, 0.741, 11.039], [2.281, 0.068, 5.374], [0.619, 9.262, 9.111], [3.24, 7.55, 13.195], [9.713, 4.206, 13.21], [2.768, 3.219, 11.289], [1.23, 6.368, 9.484], [9.31, 1.316, 9.895], [7.6, 6.302, 12.991], [2.254, 10.032, 11.484], [7.872, 6.982, 7.425], [10.147, 10.115, 5.323], [5.003, 0.852, 5.088], [6.584, 9.664, 11.692], [0.213, 7.696, 9.606], [0.218, 3.897, 7.343], [3.973, 2.142, 10.878], [1.028, 10.436, 12.362], [9.927, 5.966, 5.907], [1.153, 6.205, 7.906], [5.124, 7.807, 10.385], [7.592, 0.254, 5.097], [3.155, 8.89, 12.311], [3.555, 4.084, 7.851], [7.807, 1.128, 10.475], [3.949, 6.366, 12.24], [9.177, 5.785, 12.782], [1.035, 3.383, 10.819], [6.264, 4.364, 6.092], [4.168, 6.521, 10.62], [9.983, 10.348, 9.571], [0.675, 5.023, 10.218], [4.898, 4.13, 8.765], [10.19, 2.252, 10.907], [6.743, 2.852, 5.643], [3.355, 4.049, 6.226], [0.64, 3.915, 12.422], [0.94, 9.397, 7.476], [4.732, 4.597, 5.537], [8.635, 9.6, 5.625], [7.555, 8.474, 9.526], [4.485, 9.624, 20.47], [9.738, 7.885, 14.784], [0.68, 6.422, 16.347], [5.595, 2.496, 16.514], [1.837, 6.163, 18.163], [7.254, 0.878, 22.23], [1.956, 9.622, 20.264], [0.714, 2.624, 21.852], [7.253, 7.88, 22.242], [5.782, 0.877, 18.482], [7.253, 4.373, 22.236], [4.81, 4.378, 22.278], [4.39, 0.866, 17.045], [4.81, 7.872, 22.281], [4.489, 2.626, 20.465], [3.085, 9.661, 16.617], [0.607, 0.88, 18.382], [8.367, 4.339, 18.608], [5.853, 4.428, 18.198], [3.309, 6.142, 16.771], [5.959, 2.625, 21.859], [9.732, 9.624, 20.473], [9.615, 4.259, 16.876], [8.335, 7.845, 18.647], [6.969, 2.614, 18.142], [4.812, 0.877, 22.281], [7.205, 6.133, 20.281], [5.957, 9.624, 21.862], [8.571, 6.102, 16.73], [5.848, 6.223, 16.306], [9.578, 0.871, 16.731], [0.708, 6.125, 21.855], [1.668, 2.609, 18.125], [1.686, 9.664, 18.154], [4.228, 7.593, 14.493], [3.371, 7.875, 20.75], [5.953, 6.126, 21.862], [3.112, 0.867, 18.617], [8.298, 9.498, 16.75], [8.618, 7.876, 20.763], [3.104, 4.344, 18.581], [7.203, 9.626, 20.277], [7.075, 6.123, 18.128], [4.488, 6.127, 20.462], [10.066, 4.378, 22.283], [0.337, 9.62, 16.62], [2.007, 7.878, 22.228], [5.586, 9.712, 16.534], [9.734, 6.128, 20.469], [4.331, 4.252, 16.85], [6.933, 9.626, 18.172], [8.302, 0.914, 18.52], [3.374, 4.376, 20.747], [0.597, 7.843, 18.434], [3.088, 2.573, 16.648], [1.96, 2.627, 20.264], [4.436, 4.617, 14.799], [2.007, 4.372, 22.221], [4.34, 7.988, 16.876], [3.376, 0.875, 20.747], [8.622, 4.377, 20.762], [10.067, 0.876, 22.281], [9.736, 2.628, 20.469], [0.712, 9.622, 21.854], [3.141, 7.94, 18.57], [8.624, 0.876, 20.759], [2.007, 0.873, 22.218], [0.301, 2.593, 16.585], [9.641, 7.952, 17.003], [1.958, 6.131, 20.268], [10.065, 7.873, 22.286], [7.209, 2.631, 20.275], [8.624, 3.131, 13.099], [0.275, 6.518, 14.604], [7.056, 2.722, 14.564], [2.729, 4.317, 13.347], [9.878, 1.31, 12.939], [7.711, 9.431, 14.59], [8.975, 6.171, 10.212], [5.499, 6.064, 14.547], [5.823, 7.822, 18.26], [8.265, 2.758, 16.582], [0.621, 9.747, 14.404], [0.602, 4.491, 18.222], [9.251, 0.635, 14.867], [6.594, 5.076, 13.306], [7.059, 7.354, 14.062]]}, "run_times": ["melt and quench of 2 cells with the learned potential PET-MAD, 64 runs (159 atoms): 2,550 to 6,234 s each on 4 vCPUs (AMD EPYC, Intel Xeon).", "r²SCAN relaxation, 128 runs (159 atoms): 99 to 938 s each on 16 vCPUs (AMD EPYC, Intel Xeon).", "HSE06 single point, 4 runs (159 atoms): 542 to 815 s each on 16 vCPUs (AMD EPYC, Intel Xeon)."]}